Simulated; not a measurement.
{"formula": "C6H4BrN3O4", "space_group": "P2_1/c", "property": "relaxed structure and formation energy", "method": {"name": "r²SCAN+rVV10", "program": "dft", "known_error": "On molecular and organic crystals with hydrogen in our tests, none with a Hubbard U, it put 14 formation energies 0.1 eV per atom below their measured enthalpies, and made volumes 5% too small, on average. Its competing phases and elements may have used any of our builds. Put on one zero, their energies agreed within 0.13 meV per atom in nine of ten, but about one magnetic run in fifty ended in another state."}, "notes": ["The hull is built from a list of measured and predicted phases of these elements, in the same method. Most of those were relaxed by a learned potential and then loosely by DFT, which in a few left the potential's cell as it was.", "The formation energy leaves out zero-point energy, which matters with so much hydrogen, and in our tests those of compounds rich in N–H bonds lay 0.06 to 0.19 eV per atom below their measured enthalpies.", "The cohesive energy is relative to free atoms, and not to free molecules.", "An organic compound can lie far above the hull and still keep, since its bonds change only over high barriers.", "The groups are judged by their atoms' distances, and leave out bonds to metals.", "A label such as C1 counts that element's sites, in the structure's order.", "The formation energy is relative to graphite, H₂ molecules, O₂ molecules, N₂ molecules and solid Br₂.", "Our list of phases has no other structure of this formula, so none was compared."], "caution": "Some of these results are doubtful; see the notes after them.", "structure": {"cell": {"a": 6.624, "b": 7.574, "c": 16.615, "beta": 107.76}, "sites": [["C", "4e", 0.0235, 0.1513, 0.3886], ["C", "4e", 0.055, 0.2058, 0.4741], ["C", "4e", 0.1239, 0.7108, 0.5106], ["C", "4e", 0.1651, 0.6815, 0.1748], ["C", "4e", 0.3101, 0.6811, 0.5729], ["C", "4e", 0.3291, 0.7358, 0.6553], ["H", "4e", 0.1827, 0.6388, 0.2384], ["H", "4e", 0.2465, 0.222, 0.5967], ["H", "4e", 0.357, 0.12, 0.5261], ["H", "4e", 0.4423, 0.6164, 0.5598], ["O", "4e", 0.1506, 0.0158, 0.2899], ["O", "4e", 0.3297, 0.1328, 0.7973], ["O", "4e", 0.3598, 0.0356, 0.418], ["O", "4e", 0.4604, 0.2605, 0.7073], ["N", "4e", 0.1868, 0.0625, 0.3634], ["N", "4e", 0.2339, 0.184, 0.5368], ["N", "4e", 0.4744, 0.2074, 0.7789], ["Br", "4e", 0.098, 0.6363, 0.3993]], "relaxed_in": "r²SCAN+rVV10", "before_relaxation": {"source": "a measured one from the Crystallography Open Database", "space_group": "P2_1/c", "cell": {"a": 6.696, "b": 7.772, "c": 16.807, "beta": 107.95}, "sites": [["C", "4e", 0.0238, 0.1565, 0.3905], ["C", "4e", 0.0557, 0.207, 0.4751], ["C", "4e", 0.1194, 0.7101, 0.5101], ["C", "4e", 0.1612, 0.6885, 0.1726], ["C", "4e", 0.3019, 0.6777, 0.5717], ["C", "4e", 0.3202, 0.7299, 0.653], ["H", "4e", 0.1772, 0.6544, 0.2285], ["H", "4e", 0.2417, 0.2163, 0.5886], ["H", "4e", 0.3402, 0.1304, 0.5282], ["H", "4e", 0.4147, 0.6208, 0.5596], ["O", "4e", 0.1493, 0.0255, 0.2924], ["O", "4e", 0.3416, 0.1238, 0.7991], ["O", "4e", 0.3547, 0.0386, 0.4187], ["O", "4e", 0.4685, 0.2493, 0.7105], ["N", "4e", 0.1937, 0.0642, 0.3661], ["N", "4e", 0.2327, 0.1817, 0.5378], ["N", "4e", 0.4833, 0.1977, 0.7811], ["Br", "4e", 0.0923, 0.6402, 0.3998]]}}, "values": {"formation_energy_eV_per_atom": -0.118, "energy_above_hull_meV_per_atom": 548, "cohesive_energy_eV_per_atom": 4.72, "band_gap_eV": 1.92, "gap_is_direct": true, "least_direct_gap_eV": 1.92, "density_g_per_cm3": 2.19, "volume_Å3_per_atom": 11.03, "magnetic_order": "none", "covalent_groups_of_non_metals_per_formula_unit": {"C6H4BrN3O4": 1}, "dimensions_of_bonding": 0, "is_polar": false, "nearest_neighbours_Å": {"H–N": 1.01, "C–H": 1.08, "O–N": 1.22, "C–N": 1.33, "C–C": 1.37, "C–Br": 1.89}, "neighbours": {"C1, C2 and C6": "2 C at 1.37 to 1.43 Å and 1 N at 1.33 to 1.44 Å", "C3": "2 C at 1.37 and 1.43 Å (123° apart) and 1 Br at 1.89 Å", "C4 and C5": "1 H at 1.08 Å and 2 C at 1.37 to 1.40 Å (C–C–C 119°)", "H1 and H4": "1 C at 1.08 Å", "H2 and H3": "1 N at 1.01 to 1.02 Å, facing 1 O at 1.91 to 1.97 Å (N–H···O 124 to 141°)", "O1, O2, O3 and O4": "1 N at 1.22 to 1.24 Å", "N1 and N3": "2 O at 1.22 to 1.24 Å (123 to 124° apart) and 1 C at 1.44 Å", "N2": "2 H at 1.01 and 1.02 Å (119° apart) and 1 C at 1.33 Å", "Br": "1 C at 1.89 Å"}, "lowest_mixture_of_other_formulas": [{"formula": "CO2", "space_group": "Pa-3", "share_of_atoms": 0.333, "formation_energy_eV_per_atom": -1.384, "structure_is_from": "the Materials Project"}, {"formula": "NH4Br", "space_group": "P-43m", "share_of_atoms": 0.333, "formation_energy_eV_per_atom": -0.6, "structure_is_from": "the Materials Project"}, {"formula": "C", "share_of_atoms": 0.222}, {"formula": "N2", "space_group": "P4_2/mnm", "share_of_atoms": 0.111, "formation_energy_eV_per_atom": -0.047, "structure_is_from": "the Materials Project"}], "energy_above_that_mixture_meV_per_atom": 548}, "measured": ["Measured at 173 K: a = 6.696 Å, b = 7.772 Å, c = 16.807 Å and β = 107.95° (Kang et al., Acta Crystallographica E, 2015; COD 2241173). The relaxed volume is 4.6% smaller. In the measured cell, the relaxed fractional coordinates put every atom but H within 0.11 Å of its measured place, and every H within 0.20 Å. A measured place of H is often rough, above all where it was found with X-rays, which hardly see H and put it too near the atom that it is bonded to. One N atom's 2 nearest O in the measured crystal lie at a mean of 1.20 Å, and in the relaxed one the same atoms lie at a mean of 1.23 Å. Either the calculation or the measurement may be at fault, since published coordinates are often much less sure than the cell.", "Measured: volume 11.56 Å³/atom (173 K, diffraction)."], "notes_on_the_results": {"notes": ["DFT reaches this structure both by itself and after a learned potential has taken the relaxation's first steps. No distortion of lower symmetry was looked for, except any that an order of spins or orbitals brings, so the crystal may be unstable against one.", "The strongest bonds, judged by their lengths, form separate C₆H₄O₄N₃Br groups, and the shortest contact between those is H–O at 1.97 Å. Between atoms other than H it is O–N at 2.83 Å.", "No moments survive from a start with parallel spins.", "The band gap is direct, at Γ.", "In our tests on crystals of molecules, so narrow a gap in r²SCAN+rVV10 was typically 25 to 40% narrower than HSE06's, which may itself be too narrow."]}, "run_times": {"relaxation_and_ground_state": ["The learned potential PET-MAD, first guess at the structure, which DFT may not use (72 atoms): 43 s on 4 vCPUs (AMD EPYC).", "r²SCAN+rVV10 single point, 2 runs (72 atoms, 12 k-points, spin-polarised): 17 to 19 s each on 16 vCPUs (Intel Xeon).", "r²SCAN+rVV10 relaxation, 5 runs (72 atoms): from 11 s (18 k-points, 2 steps) to 57 s (12 k-points, 17 steps) on 16 vCPUs (Intel Xeon), summing to 2.9 min.", "r²SCAN+rVV10 single point with band energies, 2 runs (72 atoms, 18 k-points): 14 s (bands at 5 k-points) and 45 s (bands at 59 k-points) on 16 vCPUs (Intel Xeon).", "Together these used 75 vCPU-minutes."]}}